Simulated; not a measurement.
{"formula": "ZrNI", "space_group": "R-3m", "property": "electric field gradients and quadrupole couplings", "method": {"name": "r²SCAN+rVV10", "program": "dft", "known_error": "In our tests on 74 crystals, 83 quadrupole couplings of various elements lay typically 10% from the measured ones, and within 25% four times in five, though small ones can be far off."}, "notes": ["The gradients are for atoms at rest. Vzz is the tensor's principal value of largest size. A coupling is the size of eQVzz/h, for the isotope's tabulated quadrupole moment Q (Stone, IAEA, INDC(NDS)-0833, 2021).", "Spin–orbit coupling is left out, which can move the gradients at and beside I. In our tests it moved some heavy elements' by next to nothing, and Bi's in Bi₂Se₃ by over half.", "The remaining notes are on the crystal's structure and ground state.", "A real form can lie above another if it is made at high pressure or temperature. DFT can also misrank two forms, as r²SCAN puts rutile above anatase, and hcp Co above bcc.", "With spin–orbit coupling a gap in r²SCAN+rVV10 is usually too narrow, so it needn't be nearer the real one than the gap without."], "caution": "The crystal's structure or ground state is in some doubt; see the notes after the results.", "structure": {"cell": {"a": 3.724, "c": 31.555}, "sites": [["Zr", "6c", 0, 0, 0.207], ["N", "6c", 0, 0, 0.1392], ["I", "6c", 0, 0, 0.3899]], "relaxed_in": "r²SCAN+rVV10", "starting_structure": "a calculated one from the Materials Project"}, "values": {"sites": {"Zr": {"Vzz_1e21_V_per_m2": 0.57, "asymmetry": 0.0, "isotope": "91Zr", "quadrupole_coupling_size_MHz": 2.42, "highest_NQR_line_MHz": 0.725}, "N": {"Vzz_1e21_V_per_m2": -1.28, "asymmetry": 0.0, "isotope": "14N", "quadrupole_coupling_size_MHz": 0.633, "highest_NQR_line_MHz": 0.475}, "I": {"Vzz_1e21_V_per_m2": 17.7, "asymmetry": 0.0, "Vzz_axis": "along c", "isotope": "127I", "quadrupole_coupling_size_MHz": 294, "highest_NQR_line_MHz": 88.1}}}, "ground_state": {"method": "r²SCAN+rVV10", "program": "dft", "energy_above_hull_meV_per_atom": 13, "magnetic_order": "none"}, "notes_on_the_results": {"notes": ["By Löwdin's projections, I's p orbital along the axis of Vzz holds 1.71 electrons, and the two across it 1.78 each on average. These counts move charge from anions to cations, so they compare only between sites with like neighbours, and to about 0.03 electron. In our tests an imbalance of under 0.2 electron followed the gradient poorly.", "The remaining notes are on the crystal's structure and ground state.", "The crystal lies 13 meV per atom above another structure of this formula, one from the Materials Project in space group Pmmn.", "At its size, the gap in r²SCAN+rVV10 is typically 20 to 40% too narrow, by our tests, and can be under half the real one."]}, "run_times": {"this_property": ["r²SCAN+rVV10 single point with electric field gradients (6 atoms, 432 k-points): 10 s on 4 vCPUs (AMD EPYC).", "r²SCAN+rVV10 single point (6 atoms, 432 k-points): 12 s on 4 vCPUs (AMD EPYC).", "Together these used 88 vCPU-seconds."]}}